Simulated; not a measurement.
{"pair": "Cu–Nb", "atomic_numbers": [29, 41], "series": ["Short-range repulsion between Cu and another atom", "Short-range repulsion between Nb and another atom"], "about": "The energy of two neutral atoms as they're pushed together, over that of the separate atoms in the same method. It sets how an ion scatters and slows in plasma etching, sputtering and implantation. Each value is that of the lowest electronic state found with the nuclei at rest. A real collision can be too fast to stay in that state, and can eject electrons, and in a solid the neighbours change the last few eV.", "method": "All-electron calculations in PySCF, spin-unrestricted, with scalar relativity (spin-free X2C), Gaussian nuclei, density fitting and no spin–orbit coupling. The basis is Dyall's uncontracted all-electron triple-zeta one, to which we added even-tempered diffuse functions, and d and f functions in its gaps. It has no counterpoise correction. Of the functionals, r²SCAN is the main one, and only ωB97M-V has a term for dispersion.", "search": "At each distance r²SCAN searched the spins and the numbers of filled σ, π, δ and φ orbitals, in the like double-zeta basis, with real orbitals and the symmetry C2v. It moved one electron at a time, tried the neighbouring distances' configurations and orbitals, and tried opposite spins on the two atoms. The other methods ranked up to twelve of its configurations within 2 eV of its lowest, in that basis. Its own lowest few and each of theirs were then run in the triple-zeta basis, where each method gives its lowest. They all start from r²SCAN's orbitals, so they can miss a state that it puts higher or lacks, as where Hartree–Fock would part the two spins further, or slide into another of the same symmetry. No solution's stability was tested, so one may be a saddle point, and too high. For each free atom, up to eight within 2 eV were run in every method. A d-block atom was also run from every high-spin filling of its s and d orbitals, and of their hybrids. Under about 100 eV, Hartree–Fock then made a like search of its own for the pair, and gives the lower of its two results. MP2 and CCSD(T) weren't run on that search's states.", "correlated_methods": "CCSD(T) is unrestricted MP2 in the triple-zeta basis, plus the difference between CCSD(T) and MP2 in the double-zeta one, without its highest empty orbitals. For the pair it's the lowest over the configurations that are lowest in r²SCAN, ωB97M-V or MP2. A run with an amplitude over 0.6 has broken down, and isn't counted, for the pair or for an atom. CCSD(T) also needs the same Hartree–Fock determinant in both bases. So under 100 eV it isn't given where a jump in the difference between their MP2 correlation energies suggests otherwise, as at about 0.2% of points. MP2 and CCSD(T) correlate the outer 32 of the 70 electrons, and are given only at distances where a gap still lies between those and the rest. In MP2 tests of four heavy pairs that freeze shallow shells, that raised the repulsion by up to 4% at 20 to 110 eV, and by up to 16% at a few eV.", "formulas": "ZBL, Kr–C and Molière aren't calculations of this pair. They're the general screened Coulomb formulas that simulators of sputtering and implantation use, with the last two on Firsov's screening length, as in SDTrimSP's manual (Mutzke et al., report IPP 2019-02).", "numerical_checks": "A sample of 89 pairs was searched again, about twice as widely. Atoms with open d shells are the hardest to search, and there is one such atom in 39 of those pairs, and two in 14. Of the sample's 1845 distances, the second search was over 0.05 eV lower at 5 (at worst by 0.08 eV, for Mg–La at 2.2 Å, or 4% of its energy of 2.11 eV), and the first at 4 (at worst by 0.12 eV, for Br–Zr at 2 Å, or 7.1% of its energy of -1.67 eV). At 24 test geometries of 12 pairs, a much finer grid, exact integrals on the same density, and dropping fewer nearly dependent functions each moved r²SCAN's repulsion by at most 0.004 eV, and at most 0.7%.", "lab_check": "This sort of pair hasn't been checked against measurements, which we have only for pairs of noble gases. Pairs of noble gases missed our check against 26 curves of 14 pairs, which were fitted to the scattering of fast beams between 1954 and 1974, and mostly come from one review (Leonas, Sov. Phys. Usp. 15, 266 (1973)). At the middles of those curves, from 0.4 to 78 eV, r²SCAN's closest approach is off by a mean 5.4% (the mark was 5%, the signed mean is +3.7% and the worst 13%), CCSD(T)'s by 5.4% and the ZBL formula's by 9.7%. In its changes between pairs, of a mean 0.61 Å, r²SCAN is off by 21% (the mark was a third), with the right sign in 219 of the 222 over 0.1 Å.", "doubts": ["Some of these results are doubtful; see the notes after them."], "free_atoms_in_r²SCAN": {"Cu": {"spin": 1, "highest_filled_level_eV": -4.91}, "Nb": {"spin": 5, "highest_filled_level_eV": -3.62}}, "energies_eV": [{"distance_Å": 0.3, "r²SCAN": 7676.5, "LDA": 7658.4, "PBE0": 7671.8, "ωB97M-V": 7675.9, "Hartree–Fock": 7680.0, "MP2": 7682.6, "CCSD(T)": 7680.9, "ZBL": 7786.7, "Kr–C": 7638.7, "Molière": 7971.5}, {"distance_Å": 0.35, "r²SCAN": 5150.5, "LDA": 5136.3, "PBE0": 5147.7, "ωB97M-V": 5150.9, "Hartree–Fock": 5155.9, "MP2": 5155.9, "CCSD(T)": 5155.0, "ZBL": 5251.9, "Kr–C": 5167.6, "Molière": 5621.6}, {"distance_Å": 0.4, "r²SCAN": 3583.8, "LDA": 3571.4, "PBE0": 3581.5, "ωB97M-V": 3584.0, "Hartree–Fock": 3589.2, "MP2": 3588.9, "CCSD(T)": 3587.8, "ZBL": 3664.1, "Kr–C": 3606.9, "Molière": 4092.0}, {"distance_Å": 0.45, "r²SCAN": 2549.1, "LDA": 2538.8, "PBE0": 2546.8, "ωB97M-V": 2549.1, "Hartree–Fock": 2551.7, "MP2": 2553.6, "CCSD(T)": 2551.9, "ZBL": 2626.6, "Kr–C": 2581.7, "Molière": 3047.0}, {"distance_Å": 0.5, "r²SCAN": 1866.0, "LDA": 1857.6, "PBE0": 1864.2, "ωB97M-V": 1866.1, "Hartree–Fock": 1868.1, "MP2": 1870.2, "CCSD(T)": 1868.5, "ZBL": 1925.1, "Kr–C": 1886.8, "Molière": 2307.3}, {"distance_Å": 0.6, "r²SCAN": 1026.1, "LDA": 1020.4, "PBE0": 1025.2, "ωB97M-V": 1026.6, "Hartree–Fock": 1028.0, "MP2": 1028.8, "CCSD(T)": 1027.6, "ZBL": 1089.3, "Kr–C": 1059.8, "Molière": 1370.7}, {"distance_Å": 0.7, "r²SCAN": 553.9, "LDA": 550.2, "PBE0": 553.5, "ωB97M-V": 554.4, "Hartree–Fock": 554.5, "MP2": 555.4, "CCSD(T)": 554.4, "ZBL": 649.5, "Kr–C": 627.2, "Molière": 841.1}, {"distance_Å": 0.8, "r²SCAN": 315.0, "LDA": 312.2, "PBE0": 314.8, "ωB97M-V": 315.4, "Hartree–Fock": 315.8, "MP2": 316.0, "CCSD(T)": 315.2, "ZBL": 402.6, "Kr–C": 385.9, "Molière": 527.7}, {"distance_Å": 0.9, "r²SCAN": 187.8, "LDA": 185.4, "PBE0": 187.8, "ωB97M-V": 188.1, "Hartree–Fock": 189.3, "MP2": 188.3, "CCSD(T)": 188.0, "ZBL": 257.2, "Kr–C": 244.5, "Molière": 336.6}, {"distance_Å": 1.0, "r²SCAN": 115.3, "LDA": 113.1, "PBE0": 115.5, "ωB97M-V": 115.6, "Hartree–Fock": 117.7, "MP2": 115.9, "CCSD(T)": 115.6, "ZBL": 168.5, "Kr–C": 158.4, "Molière": 217.4}, {"distance_Å": 1.1, "r²SCAN": 71.52, "LDA": 69.49, "PBE0": 71.83, "ωB97M-V": 71.92, "Hartree–Fock": 74.57, "MP2": 71.95, "CCSD(T)": 71.92, "ZBL": 112.7, "Kr–C": 104.3, "Molière": 141.8}, {"distance_Å": 1.2, "r²SCAN": 44.33, "LDA": 42.4, "PBE0": 44.75, "ωB97M-V": 44.79, "Hartree–Fock": 47.88, "MP2": 44.54, "CCSD(T)": 44.78, "ZBL": 76.82, "Kr–C": 69.62, "Molière": 93.3}, {"distance_Å": 1.3, "r²SCAN": 27.33, "LDA": 25.5, "PBE0": 27.83, "ωB97M-V": 27.83, "Hartree–Fock": 31.25, "MP2": 27.41, "CCSD(T)": 27.78, "ZBL": 53.27, "Kr–C": 46.94, "Molière": 61.81}, {"distance_Å": 1.4, "r²SCAN": 16.69, "LDA": 14.96, "PBE0": 17.23, "ωB97M-V": 17.22, "Hartree–Fock": 20.85, "MP2": 16.78, "CCSD(T)": 17.12, "ZBL": 37.52, "Kr–C": 31.9, "Molière": 41.2}, {"distance_Å": 1.5, "r²SCAN": 10.0, "LDA": 8.377, "PBE0": 10.56, "ωB97M-V": 10.56, "Hartree–Fock": 14.28, "MP2": 9.916, "CCSD(T)": 10.39, "ZBL": 26.81, "Kr–C": 21.83, "Molière": 27.6}, {"distance_Å": 1.6, "r²SCAN": 5.759, "LDA": 4.232, "PBE0": 6.315, "ωB97M-V": 6.317, "Hartree–Fock": 10.03, "MP2": 5.868, "CCSD(T)": 6.14, "ZBL": 19.41, "Kr–C": 15.02, "Molière": 18.57}, {"distance_Å": 1.8, "r²SCAN": 1.24, "LDA": -0.09, "PBE0": 1.75, "ωB97M-V": 1.754, "Hartree–Fock": 5.051, "MP2": 1.705, "CCSD(T)": 1.591, "ZBL": 10.53, "Kr–C": 7.203, "Molière": 8.502}, {"distance_Å": 2.0, "r²SCAN": -0.873, "LDA": -1.937, "PBE0": -0.317, "ωB97M-V": -0.346, "Hartree–Fock": 2.476, "MP2": -0.399, "CCSD(T)": -0.557, "ZBL": 5.945, "Kr–C": 3.502, "Molière": 3.942}, {"distance_Å": 2.2, "r²SCAN": -1.712, "LDA": -2.611, "PBE0": -1.274, "ωB97M-V": -1.352, "Hartree–Fock": 1.033, "MP2": -1.305, "CCSD(T)": -1.494, "ZBL": 3.462, "Kr–C": 1.721, "Molière": 1.846}], "closest_approach": {"about": "The turning point of a head-on collision with that energy in the centre-of-mass frame, by interpolating each method's energies.", "values": [{"energy_eV": 1, "distance_Å": {"r²SCAN": 1.816, "LDA": 1.731, "PBE0": 1.856, "ωB97M-V": 1.856, "MP2": 1.852, "CCSD(T)": 1.842, "ZBL": 2.694, "Kr–C": 2.354, "Molière": 2.363}, "formulas'_errors_in_%_of_r²SCAN's_distance": {"ZBL": 48.3, "Kr–C": 29.6, "Molière": 30.1}, "of_the_methods_but_Hartree–Fock": {"spread_in_%_of_r²SCAN's_distance": 6.9, "against_ZBL": "all stop the atoms closer together"}}, {"energy_eV": 3, "distance_Å": {"r²SCAN": 1.702, "LDA": 1.642, "PBE0": 1.727, "ωB97M-V": 1.728, "Hartree–Fock": 1.949, "MP2": 1.72, "CCSD(T)": 1.72, "ZBL": 2.255, "Kr–C": 2.043, "Molière": 2.072}, "formulas'_errors_in_%_of_r²SCAN's_distance": {"ZBL": 32.5, "Kr–C": 20.0, "Molière": 21.7}, "of_the_methods_but_Hartree–Fock": {"spread_in_%_of_r²SCAN's_distance": 5.0, "against_ZBL": "all stop the atoms closer together"}}, {"energy_eV": 10, "distance_Å": {"r²SCAN": 1.5, "LDA": 1.471, "PBE0": 1.511, "ωB97M-V": 1.511, "Hartree–Fock": 1.601, "MP2": 1.498, "CCSD(T)": 1.508, "ZBL": 1.818, "Kr–C": 1.71, "Molière": 1.758}, "formulas'_errors_in_%_of_r²SCAN's_distance": {"ZBL": 21.2, "Kr–C": 14.0, "Molière": 17.2}, "of_the_methods_but_Hartree–Fock": {"spread_in_%_of_r²SCAN's_distance": 2.7, "against_ZBL": "all stop the atoms closer together"}}, {"energy_eV": 30, "distance_Å": {"r²SCAN": 1.281, "LDA": 1.268, "PBE0": 1.284, "ωB97M-V": 1.284, "Hartree–Fock": 1.31, "MP2": 1.281, "CCSD(T)": 1.284, "ZBL": 1.466, "Kr–C": 1.416, "Molière": 1.479}, "formulas'_errors_in_%_of_r²SCAN's_distance": {"ZBL": 14.5, "Kr–C": 10.6, "Molière": 15.5}, "of_the_methods_but_Hartree–Fock": {"spread_in_%_of_r²SCAN's_distance": 1.2, "against_ZBL": "all stop the atoms closer together"}}, {"energy_eV": 100, "distance_Å": {"r²SCAN": 1.03, "LDA": 1.025, "PBE0": 1.03, "ωB97M-V": 1.03, "Hartree–Fock": 1.035, "MP2": 1.031, "CCSD(T)": 1.03, "ZBL": 1.131, "Kr–C": 1.11, "Molière": 1.183}, "formulas'_errors_in_%_of_r²SCAN's_distance": {"ZBL": 9.8, "Kr–C": 7.8, "Molière": 14.9}, "of_the_methods_but_Hartree–Fock": {"spread_in_%_of_r²SCAN's_distance": 0.5, "against_ZBL": "all stop the atoms closer together"}}, {"energy_eV": 300, "distance_Å": {"r²SCAN": 0.809, "LDA": 0.807, "PBE0": 0.809, "ωB97M-V": 0.809, "Hartree–Fock": 0.81, "MP2": 0.81, "CCSD(T)": 0.809, "ZBL": 0.865, "Kr–C": 0.854, "Molière": 0.926}, "formulas'_errors_in_%_of_r²SCAN's_distance": {"ZBL": 6.9, "Kr–C": 5.6, "Molière": 14.5}, "of_the_methods_but_Hartree–Fock": {"spread_in_%_of_r²SCAN's_distance": 0.3, "against_ZBL": "all stop the atoms closer together"}}, {"energy_eV": 1000, "distance_Å": {"r²SCAN": 0.604, "LDA": 0.603, "PBE0": 0.604, "ωB97M-V": 0.604, "Hartree–Fock": 0.605, "MP2": 0.605, "CCSD(T)": 0.604, "ZBL": 0.616, "Kr–C": 0.611, "Molière": 0.664}, "formulas'_errors_in_%_of_r²SCAN's_distance": {"ZBL": 1.9, "Kr–C": 1.1, "Molière": 9.9}, "of_the_methods_but_Hartree–Fock": {"spread_in_%_of_r²SCAN's_distance": 0.2, "against_ZBL": "all stop the atoms closer together"}}, {"energy_eV": 3000, "distance_Å": {"r²SCAN": 0.4256, "LDA": 0.4251, "PBE0": 0.4255, "ωB97M-V": 0.4256, "Hartree–Fock": 0.4258, "MP2": 0.4259, "CCSD(T)": 0.4258, "ZBL": 0.4296, "Kr–C": 0.4271, "Molière": 0.4527}, "formulas'_errors_in_%_of_r²SCAN's_distance": {"ZBL": 0.9, "Kr–C": 0.4, "Molière": 6.4}, "of_the_methods_but_Hartree–Fock": {"spread_in_%_of_r²SCAN's_distance": 0.2, "against_ZBL": "all stop the atoms closer together"}}]}, "momentum_transfer_cross_section": {"about": "The classical scattering integral of 1 − cos θ over the impact area, at that energy in the centre-of-mass frame, by our own quadrature. A calculated curve counts only where it's positive, so the pair's attraction is left out. The nuclear stopping is the energy that the moving atom loses to one at rest, integrated over the impact area, and so is that area times half its loss in a head-on collision. It's for the elements' mean masses, and leaves out electronic stopping.", "values": [{"energy_eV": 100, "area_Å²": {"r²SCAN": 3.84, "LDA": 3.8, "PBE0": 3.84, "ωB97M-V": 3.84, "MP2": 3.84, "CCSD(T)": 3.85, "ZBL": 4.7, "Kr–C": 4.5, "Molière": 5.04}, "formulas'_errors_in_%_of_r²SCAN's_area": {"ZBL": 22.4, "Kr–C": 17.3, "Molière": 31.3}, "nuclear_stopping": {"Cu on Nb": {"energy_in_the_laboratory_eV": 168, "eV_Å²": {"r²SCAN": 312.0, "ZBL": 382.0}}, "Nb on Cu": {"energy_in_the_laboratory_eV": 246, "eV_Å²": {"r²SCAN": 456.0, "ZBL": 558.0}}}}, {"energy_eV": 300, "area_Å²": {"r²SCAN": 2.43, "LDA": 2.42, "PBE0": 2.43, "ωB97M-V": 2.43, "MP2": 2.43, "CCSD(T)": 2.43, "ZBL": 2.82, "Kr–C": 2.75, "Molière": 3.2}, "formulas'_errors_in_%_of_r²SCAN's_area": {"ZBL": 16.1, "Kr–C": 13.2, "Molière": 31.4}, "nuclear_stopping": {"Cu on Nb": {"energy_in_the_laboratory_eV": 505, "eV_Å²": {"r²SCAN": 593.0, "ZBL": 688.0}}, "Nb on Cu": {"energy_in_the_laboratory_eV": 739, "eV_Å²": {"r²SCAN": 866.0, "ZBL": 1010.0}}}}, {"energy_eV": 1000, "area_Å²": {"r²SCAN": 1.38, "LDA": 1.38, "PBE0": 1.38, "ωB97M-V": 1.38, "MP2": 1.38, "CCSD(T)": 1.38, "ZBL": 1.49, "Kr–C": 1.46, "Molière": 1.74}, "formulas'_errors_in_%_of_r²SCAN's_area": {"ZBL": 8.0, "Kr–C": 6.0, "Molière": 25.8}, "nuclear_stopping": {"Cu on Nb": {"energy_in_the_laboratory_eV": 1684, "eV_Å²": {"r²SCAN": 1120.0, "ZBL": 1210.0}}, "Nb on Cu": {"energy_in_the_laboratory_eV": 2462, "eV_Å²": {"r²SCAN": 1640.0, "ZBL": 1770.0}}}}, {"energy_eV": 3000, "area_Å²": {"r²SCAN": 0.742, "LDA": 0.74, "PBE0": 0.741, "ωB97M-V": 0.742, "MP2": 0.743, "CCSD(T)": 0.742, "ZBL": 0.758, "Kr–C": 0.748, "Molière": 0.867}, "formulas'_errors_in_%_of_r²SCAN's_area": {"ZBL": 2.1, "Kr–C": 0.8, "Molière": 16.9}, "nuclear_stopping": {"Cu on Nb": {"energy_in_the_laboratory_eV": 5052, "eV_Å²": {"r²SCAN": 1810.0, "ZBL": 1850.0}}, "Nb on Cu": {"energy_in_the_laboratory_eV": 7386, "eV_Å²": {"r²SCAN": 2640.0, "ZBL": 2700.0}}}}]}, "electronic_states": {"about": "In r²SCAN. The screening is the energy as a share of the bare nuclei's repulsion. The spin is the excess of electrons with one spin over those with the other, or 2S. Where S² is well over S(S + 1), the determinant mixes several spin states, and its spin needn't be the true ground state's. Other methods' spins are given where their lowest configuration's differs. A dipole is positive if the second atom's end is. The next configuration's energy is over the lowest's, and is given only where one that was run lies within 1 eV. It has to differ in its numbers of σ, π, δ or φ electrons, or of doubly filled orbitals.", "values": [{"distance_Å": 0.3, "screening": 0.135, "electrons": "29 σ, 29 π, 12 δ", "spin": 2, "S²": 2.0, "highest_filled_level_eV": -4.23, "dipole_D": 0.38, "next_configuration_eV": 0.79, "starts_tried": 10}, {"distance_Å": 0.35, "screening": 0.105, "electrons": "28 σ, 30 π, 12 δ", "spin": 2, "S²": 2.01, "highest_filled_level_eV": -3.02, "dipole_D": 2.57, "next_configuration_eV": 0.49, "starts_tried": 11}, {"distance_Å": 0.4, "screening": 0.0837, "electrons": "28 σ, 30 π, 12 δ", "spin": 2, "S²": 2.01, "highest_filled_level_eV": -2.64, "dipole_D": 4.07, "next_configuration_eV": 0.03, "starts_tried": 12}, {"distance_Å": 0.45, "screening": 0.067, "electrons": "28 σ, 30 π, 12 δ", "spin": 2, "S²": 2.01, "highest_filled_level_eV": -3.79, "dipole_D": 3.99, "next_configuration_eV": 0.96, "starts_tried": 13}, {"distance_Å": 0.5, "screening": 0.0545, "electrons": "28 σ, 30 π, 12 δ", "spin": 2, "S²": 2.02, "highest_filled_level_eV": -4.2, "dipole_D": 3.27, "starts_tried": 23}, {"distance_Å": 0.6, "screening": 0.036, "electrons": "30 σ, 30 π, 10 δ", "spin": 4, "S²": 6.03, "highest_filled_level_eV": -4.44, "dipole_D": 4.11, "next_configuration_eV": 0.73, "starts_tried": 19}, {"distance_Å": 0.7, "screening": 0.0226, "electrons": "30 σ, 30 π, 10 δ", "spin": 4, "S²": 6.04, "highest_filled_level_eV": -4.3, "dipole_D": 4.04, "starts_tried": 19}, {"distance_Å": 0.8, "screening": 0.0147, "electrons": "30 σ, 30 π, 10 δ", "spin": 4, "S²": 6.04, "highest_filled_level_eV": -4.31, "dipole_D": 4.51, "starts_tried": 19}, {"distance_Å": 0.9, "screening": 0.00987, "electrons": "30 σ, 30 π, 10 δ", "spin": 4, "S²": 6.04, "highest_filled_level_eV": -4.33, "dipole_D": 4.84, "starts_tried": 17}, {"distance_Å": 1.0, "screening": 0.00673, "electrons": "30 σ, 30 π, 10 δ", "spin": 4, "S²": 6.03, "highest_filled_level_eV": -4.32, "dipole_D": 4.95, "starts_tried": 17}, {"distance_Å": 1.1, "screening": 0.0046, "electrons": "30 σ, 30 π, 10 δ", "spin": 4, "S²": 6.03, "highest_filled_level_eV": -4.28, "dipole_D": 4.87, "spin_in_other_methods": {"Hartree–Fock": 6}, "next_configuration_eV": 0.98, "starts_tried": 17}, {"distance_Å": 1.2, "screening": 0.00311, "electrons": "30 σ, 30 π, 10 δ", "spin": 4, "S²": 6.02, "highest_filled_level_eV": -4.2, "dipole_D": 4.69, "spin_in_other_methods": {"Hartree–Fock": 6}, "next_configuration_eV": 0.89, "starts_tried": 18}, {"distance_Å": 1.3, "screening": 0.00208, "electrons": "30 σ, 30 π, 10 δ", "spin": 4, "S²": 6.03, "highest_filled_level_eV": -4.11, "dipole_D": 4.47, "spin_in_other_methods": {"Hartree–Fock": 6}, "next_configuration_eV": 0.87, "starts_tried": 18}, {"distance_Å": 1.4, "screening": 0.00136, "electrons": "30 σ, 30 π, 10 δ", "spin": 4, "S²": 6.04, "highest_filled_level_eV": -4.02, "dipole_D": 4.19, "spin_in_other_methods": {"Hartree–Fock": 6}, "next_configuration_eV": 0.74, "starts_tried": 17}, {"distance_Å": 1.5, "screening": 0.000877, "electrons": "30 σ, 30 π, 10 δ", "spin": 4, "S²": 6.05, "highest_filled_level_eV": -3.85, "dipole_D": 3.89, "spin_in_other_methods": {"Hartree–Fock": 6}, "next_configuration_eV": 0.58, "starts_tried": 17}, {"distance_Å": 1.6, "screening": 0.000538, "electrons": "30 σ, 30 π, 10 δ", "spin": 4, "S²": 6.06, "highest_filled_level_eV": -3.67, "dipole_D": 3.58, "next_configuration_eV": 0.37, "starts_tried": 21}, {"distance_Å": 1.8, "screening": 0.00013, "electrons": "31 σ, 30 π, 9 δ", "spin": 4, "S²": 6.02, "highest_filled_level_eV": -3.94, "dipole_D": 1.77, "next_configuration_eV": 0.01, "starts_tried": 21}, {"distance_Å": 2.0, "screening": -0.000102, "electrons": "31 σ, 30 π, 9 δ", "spin": 4, "S²": 6.02, "highest_filled_level_eV": -3.99, "dipole_D": 1.48, "next_configuration_eV": 0.05, "starts_tried": 24}, {"distance_Å": 2.2, "screening": -0.00022, "electrons": "31 σ, 30 π, 9 δ", "spin": 4, "S²": 6.04, "highest_filled_level_eV": -4.05, "dipole_D": 1.39, "next_configuration_eV": 0.03, "starts_tried": 23}]}, "convergence_with_the_basis": [{"distance_Å": 0.45, "r²SCAN_eV": {"double_zeta": 2580.7, "triple_zeta": 2549.1, "quadruple_zeta": 2545.1}, "triple_over_quadruple_in_%": 0.2}, {"distance_Å": 0.8, "r²SCAN_eV": {"double_zeta": 317.9, "triple_zeta": 315.0, "quadruple_zeta": 314.3}, "triple_over_quadruple_in_%": 0.2}, {"distance_Å": 1.3, "r²SCAN_eV": {"double_zeta": 27.69, "triple_zeta": 27.33, "quadruple_zeta": 27.13}, "triple_over_quadruple_in_%": 0.7}, {"distance_Å": 1.6, "r²SCAN_eV": {"double_zeta": 5.899, "triple_zeta": 5.759, "quadruple_zeta": 5.714}, "triple_over_quadruple_in_%": 0.8}], "against_VASP": {"about": "How close VASP's PAW files can come. These are other runs than those above: r²SCAN without spin and with Fermi smearing of 0.3 eV, for the pair and its atoms, so that both codes treat spin and occupations alike. The values are free energies. VASP had its PBE-made files, a cubic box of 11 Å and the stated cutoff. Its error is against PySCF with all electrons, and includes those of its frozen cores, its overlapping spheres, its cutoff and its box, and that of PySCF's basis. The box's reached 3.5% in tests with Cs, at 3 eV. VASP's error is given as a percentage only where the all-electron repulsion is over 3 eV. A null is a run that didn't converge or finish, as VASP's may not where its spheres overlap far.", "values": [{"distance_Å": 0.9, "all_electrons_eV": 186.7, "VASP_eV": {"Cu and Nb_pv at 400 eV": 194.5, "Cu_pv and Nb_sv at 400 eV": 172.6, "Cu_sv_GW and Nb_sv_GW at 900 eV": 235.1}, "error_in_%": {"Cu and Nb_pv at 400 eV": 4.1, "Cu_pv and Nb_sv at 400 eV": -7.5, "Cu_sv_GW and Nb_sv_GW at 900 eV": 25.9}}, {"distance_Å": 1.0, "all_electrons_eV": 114.2, "VASP_eV": {"Cu and Nb_pv at 400 eV": 121.6, "Cu_pv and Nb_sv at 400 eV": 103.6, "Cu_sv_GW and Nb_sv_GW at 900 eV": 133.2}, "error_in_%": {"Cu and Nb_pv at 400 eV": 6.5, "Cu_pv and Nb_sv at 400 eV": -9.2, "Cu_sv_GW and Nb_sv_GW at 900 eV": 16.7}}, {"distance_Å": 1.1, "all_electrons_eV": 70.35, "VASP_eV": {"Cu and Nb_pv at 400 eV": 75.76, "Cu_pv and Nb_sv at 400 eV": 61.08, "Cu_sv_GW and Nb_sv_GW at 900 eV": 77.06}, "error_in_%": {"Cu and Nb_pv at 400 eV": 7.7, "Cu_pv and Nb_sv at 400 eV": -13.2, "Cu_sv_GW and Nb_sv_GW at 900 eV": 9.5}}, {"distance_Å": 1.2, "all_electrons_eV": 43.14, "VASP_eV": {"Cu and Nb_pv at 400 eV": 47.31, "Cu_pv and Nb_sv at 400 eV": 37.86, "Cu_sv_GW and Nb_sv_GW at 900 eV": 45.28}, "error_in_%": {"Cu and Nb_pv at 400 eV": 9.7, "Cu_pv and Nb_sv at 400 eV": -12.2, "Cu_sv_GW and Nb_sv_GW at 900 eV": 5.0}}, {"distance_Å": 1.3, "all_electrons_eV": 26.11, "VASP_eV": {"Cu and Nb_pv at 400 eV": 29.57, "Cu_pv and Nb_sv at 400 eV": 24.59, "Cu_sv_GW and Nb_sv_GW at 900 eV": 26.64}, "error_in_%": {"Cu and Nb_pv at 400 eV": 13.3, "Cu_pv and Nb_sv at 400 eV": -5.8, "Cu_sv_GW and Nb_sv_GW at 900 eV": 2.0}}, {"distance_Å": 1.4, "all_electrons_eV": 15.45, "VASP_eV": {"Cu and Nb_pv at 400 eV": 18.21, "Cu_pv and Nb_sv at 400 eV": 15.89, "Cu_sv_GW and Nb_sv_GW at 900 eV": 15.5}, "error_in_%": {"Cu and Nb_pv at 400 eV": 17.9, "Cu_pv and Nb_sv at 400 eV": 2.9, "Cu_sv_GW and Nb_sv_GW at 900 eV": 0.3}}, {"distance_Å": 1.5, "all_electrons_eV": 8.733, "VASP_eV": {"Cu and Nb_pv at 400 eV": 10.76, "Cu_pv and Nb_sv at 400 eV": 9.696, "Cu_sv_GW and Nb_sv_GW at 900 eV": 8.693}, "error_in_%": {"Cu and Nb_pv at 400 eV": 23.2, "Cu_pv and Nb_sv at 400 eV": 11.0, "Cu_sv_GW and Nb_sv_GW at 900 eV": -0.5}}, {"distance_Å": 1.6, "all_electrons_eV": 4.468, "VASP_eV": {"Cu and Nb_pv at 400 eV": 5.839, "Cu_pv and Nb_sv at 400 eV": 5.207, "Cu_sv_GW and Nb_sv_GW at 900 eV": 4.434}, "error_in_%": {"Cu and Nb_pv at 400 eV": 30.7, "Cu_pv and Nb_sv at 400 eV": 16.5, "Cu_sv_GW and Nb_sv_GW at 900 eV": -0.8}}, {"distance_Å": 1.8, "all_electrons_eV": -0.043, "VASP_eV": {"Cu and Nb_pv at 400 eV": 0.481, "Cu_pv and Nb_sv at 400 eV": 0.123, "Cu_sv_GW and Nb_sv_GW at 900 eV": -0.062}}, {"distance_Å": 2.0, "all_electrons_eV": -1.893, "VASP_eV": {"Cu and Nb_pv at 400 eV": -1.702, "Cu_pv and Nb_sv at 400 eV": -1.872, "Cu_sv_GW and Nb_sv_GW at 900 eV": -1.907}}, {"distance_Å": 2.2, "all_electrons_eV": -2.538, "VASP_eV": {"Cu and Nb_pv at 400 eV": -2.455, "Cu_pv and Nb_sv at 400 eV": -2.54, "Cu_sv_GW and Nb_sv_GW at 900 eV": -2.548}}]}, "notes_on_the_results": {"doubts": ["At 1, 1.1, 1.2, 1.3, 1.4 Å a coupled-cluster amplitude is over 0.25, so one determinant describes the pair poorly, and MP2 and CCSD(T) are less sure there."]}, "run_times": ["a free atom's levels in PySCF, in r²SCAN and then Hartree–Fock, to choose its frozen core, 2 runs (1 atoms): 3 to 13 s each on 16 vCPUs (AMD EPYC).", "all-electron runs of a free atom in PySCF: a search of its configurations in r²SCAN, and then LDA, PBE0, ωB97M-V, Hartree–Fock, MP2 and CCSD(T), 2 runs (1 atoms): 32 to 170 s each on 16 vCPUs (AMD EPYC).", "all-electron runs of the pair at each distance in PySCF: a search of its configurations in r²SCAN, and then LDA, PBE0, ωB97M-V, Hartree–Fock, MP2 and CCSD(T) (2 atoms): 8,827 s on 32 vCPUs (Intel Xeon).", "a search of the pair's configurations, in all-electron Hartree–Fock in PySCF (2 atoms): 3,463 s on 16 vCPUs (AMD EPYC).", "all-electron runs of a free atom in PySCF, from each high-spin filling of its s and d orbitals: r²SCAN, LDA, PBE0, ωB97M-V, Hartree–Fock, MP2 and CCSD(T), 2 runs (1 atoms): 25 to 182 s each on 16 vCPUs (AMD EPYC, Intel Xeon).", "all-electron r²SCAN single points without spin in PySCF, of the pair and its atoms (2 atoms): 197 s on 16 vCPUs (AMD EPYC)."]}